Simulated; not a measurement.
{"title": "Electromigration barriers: the Al adatom on AuAl2(111)", "crystal": {"formula": "AuAl2", "structure": "fluorite", "space group": "Fm-3m (225)", "r²SCAN conventional cell's edges in Å, and its angles": [6.012, 6.012, 6.012, 90.0, 90.0, 90.0]}, "face": "An ideal cut, bare and relaxed, with no search for a reconstruction or segregation. It has Al outermost. Of this plane's 3 ideal cuts it's the lowest in r²SCAN, at the exact composition. Of the 5 densest lattice planes that were compared, this has the lowest r²SCAN surface energy, as the mean of a cut's two sides. Those cuts are all between whole layers. A face with only part of its top layer wasn't among them, and can be lower.", "method": "Plane-wave PAW DFT, in a periodic slab of 81 atoms, 8.5 Å thick, with its lowest layers held, about 15 Å of vacuum and a dipole correction, at the perfect crystal's lattice at 0 K, with no spin–orbit coupling or zero-point energy. The learned potential PET-MAD proposed the starting structures, and gives none of the values. Structures and vibrations are r²SCAN's, without spin, with 0.25 eV of Gaussian smearing and k-points about 0.25 Å⁻¹ apart. Energies are single points on an interpolated mesh that is twice as fine, extrapolated from 0.15 eV of smearing to none, each with a search for lower electronic and magnetic states at 0.28 Å⁻¹. PBEsol and RPBE take those structures, scaled to their own volumes of the crystal. The smooth cutoff's middle is 420 eV in r²SCAN and 360 eV in the others.", "lab_check": "This method missed its lab check. The main method differed from 11 measured barriers of a metal's own adatom, on faces of Al, Cu, Ir, Rh and W, by 22% on average (9 too high), and gave no value for 1 more. Our limit for passing is 20%. Vacancies, formation energies and compounds' faces are unchecked.", "our_tests": "In r²SCAN, on pure metals, larger slabs moved 47 defects' easiest barriers on average by 5% of their mean size (0.29 eV at most, and 8 by over 10%), their formation energies by 10% (0.22 eV, and 22), and 39 activation energies by 4% (0.28 eV, and 7). Denser k-points moved barriers and activation energies by under 1% on average, and δD's prefactor by up to twofold. Compounds' faces weren't tested so. A search can miss a lower form or route. ", "about": "As this defect travels it carries 1 Al atom with it. A migration barrier is the highest saddle of the lowest route found on which the defect advances without end, over the lowest form that has the same atoms, which needn't lie on that route. How much it carries depends on its number too, so the activation energy adds its formation energy, with atoms taken from or given to the bulk. That is an effective energy at 300 °C, with the chemical potentials that the bulk's single defects set at the exact composition. δD is its number per area in equilibrium, with its vibrations' entropy, times its diffusion coefficient and an atom's volume, on a terrace with no steps or thermal expansion. Neither δD nor the activation energy is given where it forms for under 0.15 eV in this slab, since a face with so cheap a defect wouldn't stay as it was cut. Rates are from classical harmonic transition-state theory, with the forms in equilibrium with each other, and are poor for barriers under about 0.15 eV. All methods use r²SCAN's vibrations of all the free atoms, in which any mode under 0.3 THz counts as that, but for a saddle's unstable one. Diffusion is that of a walk on the listed hops. A hop with no prefactor of its own takes that of r²SCAN's limiting one, and a form with no vibrations of its own takes the entropy of r²SCAN's lowest. The walk's count of parallel paths can be threefold off. The temperatures stand for a working chip, an accelerated test and the hottest step in making its wiring, at zero pressure. The current's force isn't calculated here. Lengths are in Å, volumes in Å³, charges in e and moments in μB. Bader charges are rough, and are left out where the program found their basins unstable.", "search": {"about": "The potential tried the extra atom's hops, alone and in exchange with a neighbour. The defect could have at most two further misplaced atoms or empty sites, within about 5 Å, and no deeper than 1.6 Å. It sought no saddle over 7 eV. r²SCAN screened the likely hops by single points, and refined the lowest routes by climbing-image elastic bands.", "on the potential": {"forms": 3, "elastic bands": 7}, "in r²SCAN": {"single points": 5, "relaxations": 1, "elastic bands": 2}}, "effective formation energy of its lowest form, eV": {"r²SCAN": 0.07, "PBEsol": 0.06}, "supercell": [[6.3768, -11.0449, 0.0], [6.3768, 11.0449, 0.0], [0.0, 0.0, 24.0]], "top layers of the clean face, in r²SCAN": {"Al": {"mean Bader charge": 1.75}, "Au": {"mean Bader charge": -3.54}}, "forms, with energies over each method's lowest": [{"form": 1, "energy, eV": {"r²SCAN": 0.0, "PBEsol": 0.0, "RPBE": 0.0}, "in r²SCAN": {"parts": [{"part": "Al adatom", "height over the top": 1.0, "straight beneath": "Al, 2.7 down", "neighbours": {"Al": "4 at 2.69", "Au": "3 at 2.91"}, "Bader charge": 0.58}], "structure": {"elements, in order": "Al18Au9Al37Au18", "positions": [[0.0, 0.0, 6.5], [2.1256, 1.2272, 8.2355], [2.1256, 3.6816, 6.5], [4.2512, 4.9089, 8.2355], [4.2512, 7.3633, 6.5], [6.3768, 8.5905, 8.2355], [2.1256, -3.6816, 6.5], [4.2512, -2.4544, 8.2355], [4.2512, 0.0, 6.5], [6.3768, 1.2272, 8.2355], [6.3768, 3.6816, 6.5], [8.5024, 4.9089, 8.2355], [4.2512, -7.3633, 6.5], [6.3768, -6.1361, 8.2355], [6.3768, -3.6816, 6.5], [8.5024, -2.4544, 8.2355], [8.5024, 0.0, 6.5], [10.628, 1.2272, 8.2355], [4.2512, 2.4544, 7.3678], [6.3768, 6.1361, 7.3678], [2.1256, -1.2272, 7.3678], [6.3768, -1.2272, 7.3678], [8.5024, 2.4544, 7.3678], [4.2512, -4.9089, 7.3678], [8.5024, -4.9089, 7.3678], [10.628, -1.2272, 7.3678], [6.3768, -8.5905, 7.3678], [4.2565, 2.4575, 9.931], [0.0115, 0.0067, 11.7099], [2.1259, 1.2273, 13.274], [4.3209, 2.4943, 15.0859], [6.3732, 6.1383, 9.9509], [2.1257, 3.6683, 11.711], [4.2561, 4.8852, 13.4829], [6.376, 6.1375, 14.9886], [2.1257, -1.2337, 9.9308], [4.2532, 7.3622, 11.689], [6.4, 8.5981, 13.4826], [2.1259, -1.3057, 15.0874], [6.3727, -1.2249, 9.9431], [2.1258, -3.6798, 11.7199], [4.2286, -2.4471, 13.4826], [6.3755, -1.2265, 14.9182], [8.5024, 2.4502, 9.951], [4.2398, 0.0067, 11.7096], [6.3592, 1.2433, 13.4826], [8.5025, 2.453, 14.9884], [4.2552, -4.9066, 9.951], [6.3757, 3.6808, 11.7195], [8.5027, 4.9099, 13.4785], [4.2527, -4.9072, 14.989], [8.5025, -4.914, 9.9432], [4.2524, -7.3639, 11.7202], [6.3728, -6.16, 13.4833], [8.5028, -4.9117, 14.9177], [10.6324, -1.2247, 9.9432], [6.375, -3.6826, 11.6891], [8.5027, -2.4546, 13.4574], [10.6301, -1.2264, 14.9179], [6.3715, -8.5874, 9.9311], [8.5024, 0.0016, 11.6889], [10.6463, 1.2434, 13.483], [6.308, -8.5504, 15.0858], [2.1252, 1.2297, 15.97], [2.1256, 1.2269, 10.7833], [0.0388, 0.0219, 14.3405], [4.2459, 4.9028, 10.8598], [2.1265, 3.6358, 14.3428], [6.3793, 8.5983, 10.8597], [4.2568, 7.3602, 14.2796], [4.249, -2.4466, 10.8597], [2.1259, -3.6967, 14.3307], [6.369, 1.2253, 10.8599], [4.2132, 0.0217, 14.3401], [8.5026, 4.909, 10.8486], [6.3914, 3.6902, 14.3297], [6.3823, -6.1422, 10.8602], [4.2371, -7.3546, 14.3305], [8.5026, -2.4547, 10.8393], [6.372, -3.6849, 14.2797], [10.6357, 1.2256, 10.8603], [8.5027, 0.0062, 14.2797]]}}}], "hops, with energies likewise": [{"hop": 1, "from form": 1, "to form": 1, "moves": ["Al goes 4.25 Å"], "saddle, eV": {"r²SCAN": 0.85, "PBEsol": 0.81, "RPBE": 0.68}, "r²SCAN Vineyard prefactor from form 1, THz": 7.9}], "directions": {"in any direction": {"the hops in one period of r²SCAN's route, each in some orientation and sense": [1], "limiting hop": {"r²SCAN": 1, "PBEsol": 1, "RPBE": 1}, "migration barrier, eV": {"r²SCAN": 0.85, "PBEsol": 0.81, "RPBE": 0.68, "spread": "0.17 eV, or 22% of their mean size"}, "rates": {"r²SCAN unstable mode, i THz": 2.3, "r²SCAN Vineyard prefactor from form 1, in the fixed cell, THz": 7.9, "log10 of the passages over one such saddle each way, per second, over the number of defects in the lowest form": {"100 °C": {"r²SCAN": 1.5, "PBEsol": 2.0, "RPBE": 3.7, "spread": 2.2}, "300 °C": {"r²SCAN": 5.5, "PBEsol": 5.8, "RPBE": 6.9, "spread": 1.4}, "400 °C": {"r²SCAN": 6.6, "PBEsol": 6.9, "RPBE": 7.8, "spread": 1.2}}}, "log10 of the defect's own diffusion coefficient at 300 °C, in cm²/s": {"r²SCAN": -9.1, "PBEsol": -8.8, "RPBE": -7.6}, "limiting saddle, in r²SCAN": {"moving atoms": [{"element": "Al", "off the straight line": 1.17, "neighbours": {"Au": "1 at 2.52", "Al": "2 at 2.70, 1 at 3.13"}, "Bader charge": 0.49}], "structure": {"elements, in order": "Al18Au9Al37Au18", "positions": [[0.0, 0.0, 6.5], [2.1256, 1.2272, 8.2355], [2.1256, 3.6816, 6.5], [4.2512, 4.9089, 8.2355], [4.2512, 7.3633, 6.5], [6.3768, 8.5905, 8.2355], [2.1256, -3.6816, 6.5], [4.2512, -2.4544, 8.2355], [4.2512, 0.0, 6.5], [6.3768, 1.2272, 8.2355], [6.3768, 3.6816, 6.5], [8.5024, 4.9089, 8.2355], [4.2512, -7.3633, 6.5], [6.3768, -6.1361, 8.2355], [6.3768, -3.6816, 6.5], [8.5024, -2.4544, 8.2355], [8.5024, 0.0, 6.5], [10.628, 1.2272, 8.2355], [4.2512, 2.4544, 7.3678], [6.3768, 6.1361, 7.3678], [2.1256, -1.2272, 7.3678], [6.3768, -1.2272, 7.3678], [8.5024, 2.4544, 7.3678], [4.2512, -4.9089, 7.3678], [8.5024, -4.9089, 7.3678], [10.628, -1.2272, 7.3678], [6.3768, -8.5905, 7.3678], [4.2676, 2.4468, 9.9344], [-0.0014, -0.0001, 11.7097], [2.1256, 1.2253, 13.4715], [4.2966, 2.435, 15.1574], [6.4016, 6.152, 9.9472], [2.1255, 3.689, 11.4916], [4.2847, 4.9138, 13.4457], [6.3796, 6.13, 14.9886], [2.1256, -1.2498, 9.9505], [4.2538, 7.3659, 11.7217], [6.3727, 8.5804, 13.4913], [2.1256, -1.2348, 14.9571], [6.3794, -1.23, 9.9435], [2.1255, -3.6832, 11.7269], [4.2552, -2.4646, 13.4913], [6.3784, -1.2379, 14.9365], [8.5024, 2.4525, 9.9452], [4.2526, -0.0001, 11.7097], [6.3555, 1.2363, 13.487], [8.5024, 2.4494, 14.9395], [4.2262, -4.8929, 9.9471], [6.384, 3.6795, 11.7105], [8.5024, 4.9023, 13.484], [4.2483, -4.9149, 14.9886], [8.5023, -4.8914, 9.9346], [4.2439, -7.3653, 11.7104], [6.3432, -6.1311, 13.4456], [8.5023, -4.9226, 15.1117], [10.6253, -1.2299, 9.9435], [6.374, -3.679, 11.7216], [8.5023, -2.4928, 13.4888], [10.6264, -1.2379, 14.9366], [6.3603, -8.5981, 9.9344], [8.5023, -0.0037, 11.6972], [10.6494, 1.2364, 13.487], [6.3313, -8.6098, 15.1576], [2.1256, 3.3231, 16.5019], [2.1256, 1.2082, 10.8348], [0.0083, 0.0098, 14.3107], [4.2805, 4.9229, 10.8206], [2.1255, 3.7185, 14.0119], [6.3766, 8.5918, 10.8621], [4.2426, 7.3358, 14.3267], [4.2512, -2.4531, 10.8621], [2.1255, -3.6899, 14.322], [6.3753, 1.2255, 10.8578], [4.2429, 0.0097, 14.3106], [8.5023, 4.9104, 10.8535], [6.3638, 3.6779, 14.3164], [6.3474, -6.122, 10.8205], [4.2641, -7.367, 14.3164], [8.5023, -2.457, 10.8609], [6.3853, -3.7091, 14.3267], [10.6295, 1.2256, 10.8579], [8.5024, -0.008, 14.2807]]}}}}, "for reference, copper's adatom on (111), calculated alike": {"migration barrier, eV": {"r²SCAN": 0.05, "PBEsol": 0.05, "RPBE": 0.05}, "activation energy, with its formation, eV": {"r²SCAN": 0.94, "PBEsol": 0.99, "RPBE": 0.75}}, "doubts": ["Some of these results are doubtful; see the notes after them."], "notes_on_the_results": {"doubts": ["In r²SCAN the Al adatom on (111) forms for under 0.15 eV, so in equilibrium this face wouldn't stay as it was cut."]}, "run_times": ["r²SCAN relaxation of the crystal, and its stresses in each functional, in the DFT code (3 atoms): 24 s on 16 vCPUs (AMD EPYC).", "r²SCAN relaxation of the clean face in the DFT code (9 atoms): 8 s on 16 vCPUs (AMD EPYC).", "r²SCAN relaxation, 2 runs (81 to 82 atoms): 10 to 16 s each on one H100.", "r²SCAN single point, with a search for lower electronic states, in the DFT code (81 atoms): 24 s on one H100.", "PBEsol single point, with a search for lower electronic states, in the DFT code (81 atoms): 22 s on one H100.", "RPBE single point, with a search for lower electronic states, in the DFT code (81 atoms): 14 s on one H100.", "r²SCAN vibrations in the DFT code (81 atoms): 38 s on one H100.", "search for forms and paths on a learned potential, 2 runs (82 atoms): 171 to 206 s each on 16 vCPUs (AMD EPYC, Intel Xeon).", "r²SCAN single points on proposed structures in the DFT code (82 atoms): 175 s on 16 vCPUs (Intel Xeon Platinum 8488C).", "r²SCAN climbing-image elastic band in the DFT code, 2 runs (82 atoms): 19 to 37 s each on one H100.", "r²SCAN single point, with a search for lower electronic states, in the DFT code, 2 runs (82 atoms): 200 to 310 s each on 16 vCPUs (AMD EPYC, Intel Xeon).", "PBEsol single point, with a search for lower electronic states, in the DFT code, 2 runs (82 atoms): 90 to 105 s each on 16 vCPUs (AMD EPYC).", "RPBE single point, with a search for lower electronic states, in the DFT code, 2 runs (82 atoms): 86 to 148 s each on 16 vCPUs (AMD EPYC, Intel Xeon).", "r²SCAN vibrations, for some of the atoms, in the DFT code, 5 runs (82 atoms): 49 to 74 s each on one H100."]}